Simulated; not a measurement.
{"formula": "BaSr3O4", "space_group": "Cmmm", "property": "point defect", "of": {"defect": "K on Ba's site"}, "method": {"name": "DD-RSH-CAM supercell at one k-point, with the atoms held where r²SCAN left them after a search in PBEsol, and corrected for its size", "program": "VASP 6.6.1, with our DFT code for the band gap and the permittivities, and pydefect 0.10.1 for the correction", "known_error": "Four deep acceptors' levels were 0.4 to 1.2 eV deeper than measured."}, "notes": ["Charges from +1 to −1 were calculated, in a supercell of 48 atoms whose images lie 9.8 Å apart. There, at one mean-value k-point, away from Γ, VASP relaxed ten defect structures with PBEsol, and then, with r²SCAN, the best at each charge that the defect held. A relaxation stops, often at its first step in the second functional, once it is predicted to gain under 4 meV more in the first or 8 meV in the second, and that gain is counted. One that runs out of steps may have up to 50 meV left. The size correction (after Kumagai and Oba) uses a static permittivity of 23 to 25 by axis.", "This K has no valence electron left to give once the defect's charge is −1, so at +1 the further holes are on the host's atoms. Only the nearest neighbours are listed, so longer bonds may be left out.", "The remaining notes are on the crystal's structure and ground state.", "The gap in r²SCAN is typically 20 to 30% too narrow, by our tests."], "caution": "Some of these results are doubtful; see the notes after them.", "structure": {"cell": {"a": 7.45, "b": 10.521, "c": 3.715}, "sites": [["Ba", "2a", 0, 0, 0], ["Sr", "2b", 0.5, 0, 0], ["Sr", "4f", 0.25, 0.25, 0.5], ["O", "4h", 0.261, 0, 0.5], ["O", "4i", 0, 0.255, 0]], "relaxed_in": "r²SCAN", "starting_structure": "a calculated one from the Alexandria database"}, "values": {"host_band_gap_eV": 5.64, "stable_charges": [1, 0, -1], "further_charges_may_be_stable": true, "transition_levels": [{"charges": "+1/0", "above_valence_band_eV": 0.37, "below_conduction_band_eV": 5.27}, {"charges": "0/-1", "above_valence_band_eV": 1.53, "below_conduction_band_eV": 4.12}]}, "ground_state": {"method": "r²SCAN", "program": "our DFT code", "energy_above_hull_meV_per_atom": 26, "magnetic_order": "none"}, "notes_on_the_results": {"notes": ["VASP then ran DD-RSH-CAM on three of the defect's structures and on the perfect cell, with the atoms held. Those are the states that were stable in r²SCAN or might become so, and the hybrid hasn't tested any other charge. The valence-band top is the perfect cell's highest level, moved by r²SCAN's step from its k-point to the true top, and the gap of 5.6 eV is DD-RSH-CAM's by our DFT code. DD-RSH-CAM's share of exact exchange falls from 100% at short range to 28% at long range, which is the inverse of the crystal's electronic permittivity, and is half way between at 0.3 Å.", "As the Fermi level rises through the gap, the defect's charge goes from +1 to 0, then −1. (+1/0) lies 0.37 eV above the valence-band top and 5.27 eV below the conduction-band bottom. (0/−1) lies 1.53 eV above the valence-band top and 4.12 eV below the conduction-band bottom.", "Counting from the valence-band top, the study from r²SCAN's energies, in HSE06's gap of 4.2 eV, has (0/−1) at 0.65 eV. That puts (0/−1) 3.52 eV below HSE06's conduction-band bottom. That study's energy at a charge of 0 isn't plain r²SCAN's, whose self-interaction tends to spread a carrier. The trapped hole's energy is taken from its orbital, as calculated in the same structure without that carrier.", "At a charge of −1, it has 6 O at 2.73 to 2.76 Å, where Ba had 6 O at 2.69 Å. At a charge of 0, with one unpaired electron and 90% of the atoms' spin on one O, it has 6 O at 2.73 to 2.76 Å, where Ba had 6 O at 2.69 Å. At a charge of +1, it has 6 O at 2.47 to 2.81 Å, where Ba had 6 O at 2.69 Å, and lies 0.5 Å off the site, and 2 O atoms have moved 1.0 to 1.1 Å towards the defect's site, and two O have formed a bond of 1.56 Å.", "At a charge of +1, DD-RSH-CAM leaves a force of 1.1 eV/Å, net of any in the perfect cell, on an atom, so that state might gain up to some tenths of an eV by relaxing. With self-interaction taken out, the study in r²SCAN traps a hole 0.65 eV from the valence-band top, at a charge of 0. Methods can differ by half an eV or more on such a carrier, even on one structure.", "No starting structure put a second hole into the first one's distortion, so a state with two may lie lower than any here, which would deepen its level or add one.", "In the study in r²SCAN, the last hole at a charge of +1 is bound hardly more deeply, if at all, than one that traps itself in the perfect crystal, which gains 0.40 eV with its self-interaction avoided. So it may belong or pass to the host, and that charge may not be stable. In our tests on nine oxides of Zn, Cd or main-group metals, DD-RSH-CAM's gap was always wider than the measured one, by 0.7 eV on average. So this gap may be too wide, and levels may lie nearer one edge or both than is given.", "The remaining notes are on the crystal's structure and ground state.", "Learned potentials relaxed some other structures of this formula and put them higher, and DFT didn't calculate them, so one may still be lower."]}, "run_times": {"this_property": ["Our DFT code, r²SCAN DFPT permittivity and Born charges with their ground state (8 atoms, 54 k-points, further k-points of its own for the field's response): 22 s on 4 vCPUs (AMD EPYC).", "Our DFT code, RPA@r²SCAN dielectric matrix at one q-point with its ground state (8 atoms, 9 k-points, 1,307 empty bands, 150 eV screening cutoff): 12 s on 16 vCPUs (AMD EPYC).", "Our DFT code, DD-RSH-CAM single point (8 atoms, 45 k-points): 17 s on 16 vCPUs (AMD EPYC).", "Our DFT code, DD-RSH-CAM's screened stand-in single point with band energies (8 atoms, 45 k-points, bands at 3 k-points): 26 s on 16 vCPUs (AMD EPYC).", "Our DFT code, r²SCAN single point (8 atoms, 54 k-points): 6 s on 4 vCPUs (AMD EPYC).", "Our DFT code, HSE06 single point with band energies (8 atoms, 45 k-points, bands at 3 k-points): 23 s on 16 vCPUs (AMD EPYC).", "Our DFT code, r²SCAN single point with band energies (8 atoms, 128 k-points, bands at 4 k-points): 5 s on 4 vCPUs (AMD EPYC).", "Our DFT code, r²SCAN DFPT Γ-point phonons, permittivity and Born charges with their ground state (8 atoms, 54 k-points, further k-points of its own for the field's response): 15 s on 16 vCPUs (AMD EPYC).", "pydefect, finite-size charge corrections, 15 runs: 2 to 3 s each on 4 vCPUs (AMD EPYC), summing to 35 s.", "Its runs, timed or not, include those on the perfect crystal, and the semilocal search for the defect's structures."]}}